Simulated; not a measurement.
{"formula": "Cs3La(N3)6", "space_group": "P-1", "property": "surface energy and band edges", "of": {"face": "(0 1 0)", "terminations": ["CsN (out of CsN2), with N at 0.92 Å beneath it as cut", "Cs, with N (out of CsN2) at 0.14 Å, N at 0.68 Å and 6 N at 1.17 Å beneath it as cut"]}, "method": {"name": "r²SCAN on a slab", "program": "dft"}, "notes": ["The cut isn't flat, but goes round some atoms.", "The cut breaks 28.0 Cs–N (3.18 to 3.82 Å) and 1.1 La–N (2.68 Å) bonds per nm², besides 1.1 Cs–N (3.89 Å) contacts, for the two new faces together.", "The slab's two sides differ, so its energy and stress are their means, and any pair of numbers is in the order of the terminations.", "The slab is bare and stoichiometric. A learned potential (PET-OMat) chose its cut.", "The remaining notes are on the crystal's structure and ground state.", "r²SCAN makes azides too stable beside N₂. So an azide can seem stable though the real one would release energy by giving off N₂.", "The gap in r²SCAN is typically 20 to 30% too narrow, by our tests."], "caution": "Some of these results are doubtful; see the notes after them.", "values": {"mean_surface_energy_J_per_m2": null, "ionisation_energy_eV": null, "electron_affinity_eV": null}, "structure": {"cell": {"a": 9.359, "b": 9.446, "c": 10.17, "alpha": 99.76, "beta": 110, "gamma": 102.03}, "sites": [["Cs", "2i", 0.186, 0.4104, 0.1666], ["Cs", "2i", 0.2315, 0.9661, 0.3871], ["Cs", "2i", 0.2756, 0.5987, 0.6345], ["La", "2i", 0.318, 0.1094, 0.8789], ["N", "1a", 0, 0, 0], ["N", "1e", 0.5, 0.5, 0], ["N", "2i", 0.0029, 0.8202, 0.6167], ["N", "2i", 0.0154, 0.6055, 0.323], ["N", "2i", 0.0563, 0.3335, 0.7552], ["N", "2i", 0.0523, 0.9744, 0.9119], ["N", "2i", 0.1069, 0.2795, 0.4068], ["N", "2i", 0.1133, 0.9228, 0.6396], ["N", "2i", 0.1237, 0.269, 0.8338], ["N", "2i", 0.1991, 0.7056, 0.0365], ["N", "2i", 0.28, 0.7821, 0.9968], ["N", "2i", 0.3646, 0.8606, 0.9566], ["N", "2i", 0.3597, 0.1474, 0.1629], ["N", "2i", 0.3882, 0.2685, 0.7141], ["N", "2i", 0.4475, 0.0838, 0.2206], ["N", "2i", 0.4651, 0.9796, 0.7208], ["N", "2i", 0.4584, 0.7121, 0.4265], ["N", "2i", 0.4661, 0.2779, 0.6444], ["N", "2i", 0.4764, 0.3914, 0.0397]], "relaxed_in": "r²SCAN", "starting_structure": "a measured one from the Crystallography Open Database", "slab": {"atoms": 132, "thickness_A": 26.7, "surface_cell": {"a": 9.36, "b": 10.17, "gamma": 70.0}}}, "ground_state": {"method": "r²SCAN", "program": "dft", "energy_above_hull_meV_per_atom": 90, "magnetic_order": "none"}, "notes_on_the_results": {"notes": ["As cut, the slab has an electric field inside, from a polar cut or from charge that passes between its sides, and it wasn't relaxed. Another termination of this face needn't have one. Such a field tilts a slab's levels, and makes its energy depend on its thickness. So its figures are unreliable, and none is given as a value."], "on_the_method": {"known_error": "None applies, since it gives no value."}}, "run_times": {"this_property": ["The learned potential PET-OMat, first guess at the structure, which DFT may not use (44 atoms): 18 s on 4 vCPUs (AMD EPYC).", "The learned potential PET-OMat, screening and relaxations of candidate slabs, 5 runs: from 2.7 min (at most 128 atoms, 1 face) to 21 min (at most 128 atoms, 12 faces) on 16 vCPUs, summing to 52 min.", "r²SCAN relaxation in a fixed cell, 3 runs (4 k-points, cell with vacuum): from 44 s (88 atoms, 10 steps) to 2.7 min (88 atoms, 15 steps) on 16 vCPUs, summing to 5.9 min.", "r²SCAN single point, 14 runs: from 7 s (44 atoms, 24 k-points) to 12 min (132 atoms, 36 k-points, cell with vacuum) on 16 vCPUs, summing to 34 min.", "r²SCAN single point with band energies, 3 runs: from 5 s (44 atoms, 8 k-points, bands at 1 k-point) to 3.2 min (132 atoms, 9 k-points, bands at 14 k-points, cell with vacuum) on 16 vCPUs, summing to 3.4 min.", "HSE06 single point with band energies (44 atoms, 8 k-points, bands at 4 k-points): 68 s on 32 vCPUs (Intel Xeon).", "HSE06 single point (88 atoms, 4 k-points, cell with vacuum): 96 s on 16 vCPUs (AMD EPYC).", "Together these used 26 vCPU-hours.", "These runs were for 4 cuts of its faces together."]}}